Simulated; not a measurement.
{"formula": "KP", "space_group": "P2_12_12_1", "property": "Seebeck coefficient against doping and temperature", "of": {"carriers": "holes"}, "method": {"name": "Boltzmann equation at a constant relaxation time, on r²SCAN's bands with spin–orbit coupling and without rVV10", "program": "The DFT code and BoltzTraP2 26.3.1", "known_error": "In our only tests with gaps over 1 eV in r²SCAN, on three oxides and TiCoSb, whose gaps reach 2.2 eV, it fell short of all 14 measured coefficients, typically by a third. Our checks add no k-points between the lines that a note describes, so a value can occasionally be off by several times what they show, above all where many bands cross near an edge, as in a supercell."}, "notes": ["Each mass is that of one parabolic band with as many holes and the same conductivity or Seebeck coefficient.", "The values without an axis are for grains of all orientations side by side.", "While one sign of carrier conducts, the coefficient depends on how the relaxation time changes with energy, and not on its length. The second set of values has scattering in proportion to the density of states, which in doped crystals missed measurements by more, nearly always falling short, and sometimes had the wrong sign.", "Doping only moves the Fermi level in the static crystal's bands, which is crude at 10²¹ per cm³. Phonon drag and polarons are left out, and whether the crystal can be so doped or so heated isn't calculated.", "The remaining notes are on the crystal's structure and ground state.", "The gap in r²SCAN+rVV10 is typically 20 to 30% too narrow, by our tests."], "caution": "Some of these results are doubtful; see the notes after them.", "values": {"net_doping_per_cm3": [1e+18, 1e+19, 1e+20, 1e+21], "seebeck_coefficient_microvolt_per_K": {"300 K": [571, 374, 187, 61], "600 K": [674, 476, 283, 125], "900 K": [740, 547, 352, 179]}, "seebeck_coefficient_with_scattering_by_density_of_states_microvolt_per_K": {"300 K": [520, 323, 137, -4], "600 K": [603, 405, 211, 49], "900 K": [650, 467, 272, 105]}, "seebeck_coefficient_by_axis_microvolt_per_K": {"a": {"300 K": [573, 376, 189, 64], "600 K": [677, 479, 286, 126], "900 K": [744, 549, 354, 180]}, "b": {"300 K": [580, 383, 192, 57], "600 K": [676, 478, 284, 126], "900 K": [741, 546, 351, 176]}, "c": {"300 K": [548, 350, 158, null], "600 K": [639, 441, 248, null], "900 K": [700, 519, 325, null]}}, "conductivity_over_relaxation_time_1e18_per_ohm_m_s": {"300 K": [0.024, 0.24, 2.3, 17], "600 K": [0.019, 0.19, 1.9, 14], "900 K": [0.016, 0.16, 1.5, 13]}, "conductivity_over_relaxation_time_by_axis_1e18_per_ohm_m_s": {"a": {"300 K": [0.056, 0.56, 5.5, 42], "600 K": [0.047, 0.47, 4.5, 36], "900 K": [0.038, 0.38, 3.8, 33]}, "b": {"300 K": [0.0075, 0.076, 0.76, 5.6], "600 K": [0.0064, 0.064, 0.62, 4.9], "900 K": [0.0052, 0.052, 0.51, 4.4]}, "c": {"300 K": [0.007, 0.069, 0.63, null], "600 K": [0.0044, 0.044, 0.41, null], "900 K": [0.0031, 0.03, 0.29, null]}}, "undoped_seebeck_coefficient_microvolt_per_K": {"900 K": -354}, "undoped_seebeck_coefficient_with_scattering_by_density_of_states_microvolt_per_K": {"900 K": -679}, "undoped_seebeck_coefficient_by_axis_microvolt_per_K": {"a": {"900 K": -279}, "b": {"900 K": -176}, "c": {"900 K": -717}}, "undoped_conductivity_over_relaxation_time_1e18_per_ohm_m_s": {"900 K": 0.0017}, "undoped_conductivity_over_relaxation_time_by_axis_1e18_per_ohm_m_s": {"a": {"900 K": 0.0037}, "b": {"900 K": 0.00044}, "c": {"900 K": 0.00098}}, "undoped_carriers_of_each_sign_per_cm3": {"900 K": 3.2e+16}, "fermi_level_below_the_valence_band_top_eV": {"300 K": [-0.11, -0.05, 0.02, 0.16], "600 K": [-0.28, -0.16, -0.03, 0.13], "900 K": [-0.48, -0.3, -0.12, 0.09]}, "conductivity_mass_in_electron_masses": {"300 K": [1.2, 1.2, 1.2, 1.7], "600 K": [1.5, 1.5, 1.5, 1.9], "900 K": [1.8, 1.8, 1.9, 2.1]}, "seebeck_mass_in_electron_masses": {"300 K": [1.8, 1.8, 1.8, 2.1], "600 K": [2.0, 2.0, 2.1, 2.4], "900 K": [2.3, 2.3, 2.4, 2.7]}, "highest_power_factor_over_relaxation_time_1e10_W_per_m_K2_s": {"300 K": 8.5, "600 K": 23, "900 K": 42}, "doping_at_that_power_factor_per_cm3": {"300 K": 2e+20, "600 K": 9e+20, "900 K": 1e+21}, "seebeck_coefficient_at_that_power_factor_microvolt_per_K": {"300 K": 138, "600 K": 133, "900 K": 179}, "gap_of_these_bands_eV": 1.39}, "structure": {"cell": {"a": 6.002, "b": 6.465, "c": 11.217}, "sites": [["K", "4a", 0.0995, 0.1185, 0.4146], ["K", "4a", 0.1697, 0.3409, 0.7782], ["P", "4a", 0.0932, 0.5796, 0.5278], ["P", "4a", 0.1705, 0.186, 0.1032]], "relaxed_in": "r²SCAN+rVV10", "starting_structure": "a measured one from the Crystallography Open Database"}, "ground_state": {"method": "r²SCAN+rVV10", "program": "dft", "energy_above_hull_meV_per_atom": 0, "magnetic_order": "none"}, "notes_on_the_results": {"notes": ["The bands have a gap of 1.39 eV, against a gap of 1.39 eV without spin–orbit coupling.", "Within 0.3 eV of their top, the valence bands have maxima at Γ (one valley), at the zone-boundary point k = (0, 0, 0.5) (one valley, 0.08 eV lower), at a point near k = (0.25, 0.38, 0) (4 valleys, in one spin–orbit branch, 0.19 eV lower), at a point near k = (0.22, 0.5, 0.5) (2 valleys, in one spin–orbit branch, 0.20 eV lower) and further off at other points. Here k is in the reciprocal axes of the conventional cell. Valleys with a barrier of under 15 meV between them count as one. Where the coupling parts the spins, a valley that is named for a point may lie beside it. Where two bands cross, the interpolation can make the crossing look like a valley.", "The sums count the calculated bands' states within 1.2 eV of the band edges, with BoltzTraP2's limit on the Fermi function's argument (fd._FD_XMAX) set to 60. For the second set, our script finds the mean squared velocity at each energy in bins of 0.005 meV, on up to eight randomly shifted k-meshes.", "BoltzTraP2 interpolated the bands from 261 k-points that symmetry leaves distinct, and misses further points near the edges by about 1 meV. The crystal's lattice planes lie up to 11.2 Å apart, so each k-point near a band edge was put on a line of 12 across the zone, at right angles to those planes. As a check, the sums were repeated with lines of half as many, and with a Fourier series that is smoother from one line to the next, each time with other random shifts. That changes the given tables of Seebeck coefficients and conductivities by 5% or less, with a coefficient's size taken as at least 86 μV/K and at most 500. Any that it changes by over 5%, or doesn't give, is null, as is an axis's coefficient wherever its conductivity is. So is any mass or power factor that rests on one, or itself changes by over 10%, or whose best doping isn't settled.", "At 900 K and light doping, the undoped crystal's own electrons and holes shrink the second set's values. Those values then hang on the gap.", "The undoped values hang on the gap, and the coefficient above all on the assumption that electrons and holes have the same relaxation time. At 900 K they hold only for a perfect crystal, since a real one's defects can outnumber so few carriers. At 300 and 600 K so few carriers cross the gap that they aren't given.", "The highest power factor is sought among the dopings of 10¹⁷ to 10²¹ per cm³ that give the coefficient the carriers' own sign, and leave the Fermi level within 0.5 eV of the gap. At 900 K it is still rising at one of those limits.", "The remaining notes are on the crystal's structure and ground state.", "Only estimates put some other structures of this formula higher, so one may still be lower. They rest partly on stored DFT results in the DFT code's r²SCAN, shifted by a fit to the scale of the DFT code's r²SCAN+rVV10, and partly on a structure that a learned potential relaxed, and DFT didn't."]}, "run_times": {"this_property": ["r²SCAN single point, 2 runs (16 atoms): 13 s (24 k-points) and 21 s (90 k-points) on 4 vCPUs (AMD EPYC).", "r²SCAN single point with band energies (16 atoms, 24 k-points, bands at 57 k-points): 14 s on 16 vCPUs (AMD EPYC).", "r²SCAN single point with band energies (16 atoms, 24 k-points, bands at 4 k-points): 14 s on 4 vCPUs (AMD EPYC).", "r²SCAN+SOC single point with band energies, 3 runs (16 atoms, 24 k-points): from 24 s (bands at 24 k-points) to 60 s (bands at 74 k-points) on 16 vCPUs (AMD EPYC), summing to 1.9 min.", "r²SCAN+SOC single point with band energies (16 atoms, 24 k-points, bands at 156 k-points): 2.0 min on 16 vCPUs (Intel Xeon).", "BoltzTraP2, band interpolation and Boltzmann transport, 3 runs (16 atoms, 24 bands): from 13 s (169 irreducible k-points) to 14 s (261 irreducible k-points) on 4 vCPUs (Intel Xeon), summing to 40 s.", "BoltzTraP2, band interpolation and search for valleys (16 atoms, 24 bands, 111 irreducible k-points): 2 s on 4 vCPUs (Intel Xeon).", "Together these used 73 vCPU-minutes."]}}